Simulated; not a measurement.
{"formula": "Na3FeS3", "space_group": "P2_1/c", "property": "effective masses", "method": {"name": "r²SCAN without spin–orbit coupling or phonons, as the bare bands' conductivity masses, averaged over each edge's carriers at 300 K", "program": "The DFT code and BoltzTraP2 26.3.1", "known_error": "We have no test on magnets or on bands as narrow as its electrons' and holes', whose masses depend strongly on the functional, and whose real carriers often hop as small polarons."}, "notes": ["A carrier's mass is the harmonic mean over directions.", "The distance to the next band is the least at one k-point, among the states within 0.1 eV of the edge.", "The moments are held in their order, which a real crystal may have lost at 300 K. Another order, even of nearly the same energy, can halve or double a heavy mass.", "Values are capped at 50 mₑ. A heavier mass is only rough, and the interpolation's noise can make it far too light.", "Coordinates of k are in the reciprocal axes of the conventional cell.", "The remaining notes are on the crystal's structure and ground state.", "r²SCAN can choose the wrong magnetic order, or give one to a crystal that really has none."], "caution": "Some of these results are doubtful; see the notes after them.", "structure": {"cell": {"a": 7.116, "b": 6.855, "c": 14.441, "beta": 119.91}, "sites": [["Na", "4e", 0.0563, 0.018, 0.2829], ["Na", "4e", 0.2732, 0.5127, 0.614], ["Na", "4e", 0.3061, 0.0129, 0.596], ["Fe", "4e", 0.3445, 0.6315, 0.4227], ["S", "4e", 0.0544, 0.7486, 0.4263], ["S", "4e", 0.3455, 0.7296, 0.2748], ["S", "4e", 0.3438, 0.2015, 0.9271]], "relaxed_in": "r²SCAN", "starting_structure": "a calculated one from the Materials Project"}, "values": {"electron_mass_mₑ": 22, "electron_masses_by_direction_mₑ": {"along b": 9.2, "at 2° from the normal to the ab plane": 49, "at 2° from a": "over 50"}, "electron_density_of_states_mass_mₑ": 18, "effective_density_of_conduction_states_at_300_K_per_cm3": 1.9e+21, "conduction_bottom_at": "zone-boundary point k = (0.5, 0.5, −1)", "distance_to_the_next_conduction_band_of_its_spin_eV": 0.0, "hole_mass_mₑ": 3.5, "hole_masses_by_direction_mₑ": {"along a": 1.6, "normal to the ab plane": 6.2, "along b": 10}, "hole_density_of_states_mass_mₑ": 3.2, "effective_density_of_valence_states_at_300_K_per_cm3": 1.4e+20, "valence_top_at": "zone-boundary point k = (0, 0, 0.5)", "distance_to_the_next_valence_band_of_its_spin_eV": 0.0}, "ground_state": {"method": "r²SCAN", "program": "dft", "energy_above_hull_meV_per_atom": 0, "magnetic_order": "antiferromagnetic"}, "notes_on_the_results": {"notes": ["Electrons, whose edge lies at the zone-boundary point k = (0.5, 0.5, −1): 9.24 mₑ along b, 48.9 at 2° from the normal to the ab plane and 130 at 2° from a, with a harmonic mean of 22.0. Their density-of-states mass, with all bands and valleys, is 18.0 mₑ. Two bands of one spin meet at the edge, to within 5 meV.", "HSE06 puts the conduction bottom near k = (0.33, 0.33, −0.83), so the electrons' masses may differ from these.", "The gap of these bands, 1.57 eV, is well under HSE06's, 2.81, but HSE06 can overstate the gaps of such compounds, so either may be the nearer.", "The remaining notes are on the crystal's structure and ground state.", "Without a U, the gap in r²SCAN of a compound with moments on an open d shell can be several times too narrow."]}, "run_times": {"this_property": ["r²SCAN single point with band energies, 6 runs (28 atoms, 64 k-points, spin-polarised): from 43 s (bands at 5 k-points) to 5.0 min (bands at 320 k-points) on 16 vCPUs (AMD EPYC), summing to 15 min.", "BoltzTraP2, band interpolation and Boltzmann transport (28 atoms, 28 bands, 175 irreducible k-points): 10 s on 4 vCPUs (AMD EPYC).", "Together these used 4.1 vCPU-hours."]}}